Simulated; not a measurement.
{"formula": "TlScSeS", "space_group": "R3m", "property": "refractive index and optical absorption", "method": {"name": "r²SCAN+rVV10 by independent particles, moved to HSE06's gap, without excitons, local fields, phonons or spin–orbit coupling", "program": "dft", "known_error": "In our tests on 54 crystals with direct gaps over 1.2 eV, it missed the refractive index measured below the gap by 3% on average, while Abbe numbers were about a quarter too high, and absorption near the edge was often only half the measured."}, "notes": ["If p, d or f levels of Tl form a band edge, spin–orbit coupling mixes them, which can brighten a weak or forbidden transition, though not one that parity forbids.", "The onsets share the error of HSE06's gap. In our tests on 150 semiconductors to which it gave 1 to 4 eV, HSE06 missed the measured gap by 0.3 eV on average, and was up to about 1 eV too narrow in ionic ones.", "Coordinates of k are in the reciprocal axes of the conventional cell.", "The remaining notes are on the crystal's structure and ground state.", "Without spin–orbit coupling, a narrow gap in r²SCAN+rVV10 of a compound of Sb, Te, Hg or Tl can be too wide as well as too narrow."], "values": {"refractive_index_at_long_wavelengths": 2.85, "electronic_permittivity": 8.12, "refractive_index_at_589_nm": 3.16, "refractive_index_at_589_nm_by_polarisation": {"across c": 3.09, "along c": 3.3}, "birefringence_at_long_wavelengths": 0.159, "birefringence_at_589_nm": 0.208, "abbe_number": null, "onset_of_direct_absorption_at_1_per_μm_eV": 2.93, "onset_above_band_gap_eV": 1.82, "onset_of_direct_absorption_at_10_per_μm_eV": 3.0, "direct_absorption_at_589_nm_per_μm": 0, "efficiency_of_an_ideal_solar_cell_0.5_μm_thick_by_direct_absorption_percent": 2.2}, "structure": {"cell": {"a": 3.833, "c": 22.948}, "sites": [["Tl", "3a", 0, 0, 0], ["Sc", "3a", 0, 0, 0.1646], ["Se", "3a", 0, 0, 0.5665], ["S", "3a", 0, 0, 0.7721]], "relaxed_in": "r²SCAN+rVV10", "starting_structure": "a calculated one from the Alexandria database"}, "ground_state": {"method": "r²SCAN+rVV10", "program": "dft", "energy_above_hull_meV_per_atom": 20, "magnetic_order": "none"}, "notes_on_the_results": {"notes": ["Every transition is moved up by 0.66 eV, which makes the least direct gap 2.47 eV, as in HSE06. The band gap in HSE06 is 1.10 eV, and without phonons nothing is absorbed between the two.", "The transition across r²SCAN+rVV10's least direct gap, at the zone-boundary point k = (0, 0, 1.5), is weak: its Kane energy 2|p|²/m is 0.18 eV, as a mean over polarisations (0.27 across c and 0.00 along c). That is summed over the 2 transitions within about 0.03 eV of the lowest. The first transition at that point whose mean Kane energy is 1 eV or more lies 0.73 eV higher.", "Direct absorption that is under 1 per μm, but can still matter in a thick piece, begins at the least direct gap of 2.47 eV.", "The polarisations' onsets lie close together: their spread, from where one reaches 1 per μm to where all do, is 0.01 eV.", "Up to 9 eV, the mean ε₂, smoothed by 0.1 eV, has peaks of 13 at 3.7 eV, 13 at 4.5 eV and 11 at 6.0 eV.", "The mean index rises by 0.3306 from 656 to 486 nm, for an Abbe number of 6.5, which doesn't count, since the crystal absorbs at or near those wavelengths.", "Sunlight (AM1.5G) offers 44.2 mA/cm² above the band gap of 1.10 eV, of which a film 500 nm thick on a mirror, with no reflection at its front, absorbs 3.2 by direct transitions. With only the radiative loss of a perfect absorber with that gap, a film's efficiency would be 2.2%. With so indirect a gap a real film also absorbs with a phonon's help, as silicon does, and could be far more efficient.", "Spin–orbit coupling, which is left out, narrows the band gap by 0.11 eV, but hardly changes the least direct one."]}, "run_times": {"this_property": ["HSE06 single point with band energies (4 atoms, 196 k-points, bands at 2 k-points): 9 s on 16 vCPUs (AMD EPYC).", "r²SCAN+rVV10 single point with independent-particle optics (4 atoms, 432 k-points, 47 bands, k·p interpolation between the k-points): 37 s on 4 vCPUs (Intel Xeon).", "r²SCAN+rVV10 single point with independent-particle optics (4 atoms, 432 k-points, 1 k-point for the optics, 13 empty bands): 25 s on 4 vCPUs (Intel Xeon).", "Together these used 6.5 vCPU-minutes."]}}